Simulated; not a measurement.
{"formula": "Mn3CoAl4", "space_group": "P4/mmm", "property": "magnetic moments under pressure", "method": {"name": "r²SCAN, from cells of slightly less and more volume with the shape and atoms relaxed, at 0 K", "program": "dft", "known_error": "In our tests of r²SCAN on three strongly magnetic metals, the net moment's fall with pressure was within 12% of the measured one in two of them, but three times too small in YFe₂, and in 29 crystals whose d ln m/d ln V was 1 or more, another meta-GGA found no magnetic order in half, and typically differed by a factor of two in the rest."}, "notes": ["r²SCAN can give V, Cr or Mn moments that are too large, or that the real metal lacks, and may then make it far too soft. In one test, on ten metals in which a third or more of the atoms were of those elements and had at least 1 μB, three bulk moduli were 24 to 43% below the measured ones, and the rest within 18%.", "The remaining notes are on the crystal's structure and ground state.", "r²SCAN puts the magnetic metals Cr, Fe and Co too low in energy beside many of their compounds, so one that has been made can seem unstable, most of all where that element is among its competing phases.", "r²SCAN can give a metal moments that are too large, or that the real one lacks, and can choose the wrong order.", "r²SCAN's large moments on Mn made several metals' volumes over 5% too large in our tests."], "values": {"log_moment_slope_with_log_volume": 1.49, "hydrostatic_bulk_modulus_GPa": 99.2}, "structure": {"cell": {"a": 2.814, "c": 13.357}, "sites": [["Mn", "1a", 0, 0, 0], ["Mn", "2g", 0, 0, 0.2646], ["Co", "1b", 0, 0, 0.5], ["Al", "2h", 0.5, 0.5, 0.1334], ["Al", "2h", 0.5, 0.5, 0.3947]], "relaxed_in": "r²SCAN", "starting_structure": "a calculated one from the Alexandria database"}, "ground_state": {"method": "r²SCAN", "program": "dft", "energy_above_hull_meV_per_atom": 10, "magnetic_order": "ferrimagnetic"}, "notes_on_the_results": {"notes": ["With 2% less and more volume (steps of 0.02 in ln V), and the shape and atoms relaxed, in the same magnetic order, the pressure changes by +2.04 and −1.93 GPa, which is a bulk modulus of 99.2 GPa. Each 1% of volume changes a by 0.28% and c by 0.44%.", "The integral of the spin density's size, which is 1.38 μB per atom, changes by −3.12% when squeezed and by +2.83% when stretched, so d ln m/d ln V is 1.49. The net moment changes by −0.039 and +0.050 μB per formula unit."]}, "run_times": {"this_property": ["r²SCAN relaxation in a fixed cell, 7 runs (8 atoms, 900 k-points, spin-polarised): from 13 s (2 steps) to 23 s (3 steps) on 16 vCPUs (AMD EPYC), summing to 2.2 min."]}}